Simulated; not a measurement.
{"formula": "FeInF6", "space_group": "R-3", "property": "quasiparticle band gap", "method": {"name": "G₀W₀ from r²SCAN, without phonons or spin–orbit coupling, but for the values that name the coupling", "program": "VASP 6.6.1", "known_error": "In our tests on 16 magnetic insulators of 3d metals, G₀W₀ from r²SCAN missed the measured gap, mostly an optical one, by 0.35 eV on average and by 1.1 at worst, and was usually too narrow."}, "notes": ["The d orbitals of Fe are filled as in the ground state, but neither r²SCAN nor G₀W₀ has a U.", "Whether the gap is direct is judged in the zone of the magnetic cell, which is twice as large as the crystal's primitive cell and folds its bands.", "Excitations within a partly filled d shell can absorb light far below this gap.", "VASP gives the quasiparticle levels, in the ground state's magnetic order, and our own scripts extrapolate them in k-points and basis and interpolate them between k-points.", "The remaining notes are on the crystal's structure and ground state.", "r²SCAN+U can choose the wrong magnetic order, or give one to a crystal that really has none."], "caution": "Some of these results are doubtful; see the notes after them.", "values": {"band_gap_eV": 6.24, "gap_type": "indirect, but nearly direct", "least_direct_gap_eV": 6.28, "numerical_error_eV": 0.17, "band_gap_with_spin_orbit_eV": 6.23, "band_gap_in_r²SCAN_eV": 2.76, "quasiparticle_weight_at_valence_top": 0.76, "quasiparticle_weight_at_conduction_bottom": 0.7}, "structure": {"cell": {"a": 5.188, "c": 14.01}, "sites": [["Fe", "3a", 0, 0, 0], ["In", "3b", 0, 0, 0.5], ["F", "18f", 0.0138, 0.3813, 0.747]], "relaxed_in": "r²SCAN+U (U = 2.5 eV on Fe)", "starting_structure": "a calculated one, made by putting other elements into a structure from the Materials Project or the Crystallography Open Database and relaxing it with the learned potential PET-OMat"}, "ground_state": {"method": "r²SCAN+U", "program": "our DFT code", "energy_above_hull_meV_per_atom": 7, "band_gap_eV": 3.85, "magnetic_order": "antiferromagnetic"}, "notes_on_the_results": {"notes": ["Other k-points, in another valley or along a flat band, lie so near an edge in energy that whether the gap is direct is too close to tell.", "By their charge within the atoms' spheres, the states at the top are 51% F p and 41% Fe d, and those at the bottom 84% Fe d. In these runs r²SCAN's own gap is 2.76 eV. The electrons' permittivity ε∞, in the RPA on r²SCAN's orbitals, is 2.4 on the finest mesh. The quasiparticles' weights Z are 0.76 at the top and 0.70 at the bottom.", "Convergence: meshes of 8 and 12 k-points, with the screening and the empty bands cut off at 100 eV, put the two edge states 6.83 eV apart. Extrapolating the mesh changes that by 0.00 eV, and extrapolating the basis by −0.60 eV. These steps are numerical, and only their sum is G₀W₀'s gap. The basis's effect was found on a coarse mesh, in the chemical cell with parallel spins, with cutoffs of up to 400 eV, and carried to these states by a fit on their orbitals. The gap's numerical error is about ±0.17 eV, mostly from the basis.", "With spin–orbit coupling and the spins along c, the gap is 6.23 eV. The shifts are those of like states in self-consistent r²SCAN+U, at the edges' k-points and others near them in energy. That run has a U of 4 eV, starts from the collinear filling of the d orbitals, and tries no other."]}, "run_times": {"this_property": ["Our DFT code, r²SCAN+U single point with band energies (16 atoms, 216 k-points, bands at 5 k-points, spin-polarised): 14 s on 16 vCPUs (AMD EPYC)."]}}